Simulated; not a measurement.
{"reaction": "[CuBr(H₂O)₄]⁺ + e⁻ ⇌ [CuBr(H₂O)₃] + H₂O", "what": "Reduction of Cu(II) with 1 × bromide, at a net charge of +1, to Cu(I), with no proton", "ligand": {"name": "bromide", "as_a_neutral_molecule": "HBr", "SMILES_without_its_movable_protons,_and_with_its_donors_numbered": "[Br-:1]"}, "about": "An equilibrium in water at 25 °C and infinite dilution, of the sort that decides what wet etches, cleans and polishes dissolve and keep in solution. A complex here has one central atom, and is given in its lowest form found, with whatever number of bound waters that has. Ions and ligands are crossed to fill series, so many of these species would really precipitate, polymerise or react further, or form too slowly to be seen, and none of that is considered.", "series": ["Reduction of M(II) with 1 × bromide, at a net charge of +1, to M(I), with no proton", "Reduction of Cu(II) with 1 × L, at a net charge of +1, to Cu(I), with no proton", "Reduction of Cu(II) with n × bromide, at a net charge of +2 − n, to Cu(I), with no proton", "Reduction of Cu(II) with 1 × bromide, at a net charge of q, to Cu(I), with no proton"], "method": {"solvent": "There are two models of the water, both inside a continuum. The fuller one gives each solute 12 explicit outer waters, beyond any that are bound to its centre. The other has no outer waters. The continuum has no hydrogen bonds, and hydrates small or highly charged ions too weakly, so without outer waters a reaction that neutralises charge is often too favourable by many powers of ten.", "structures": "The learned potential OrbMol-v2, with a cheap continuum and corrections from DFT, searched the number of bound waters, the donors, the protons' places, the shape and the conformation. The lowest forms were then relaxed in B3LYP-D4 by PySCF, in C-PCM water with SMD's radii, with def2-SVP on H to F, def2-TZVP on heavier atoms (less the main groups' f functions), and diffuse functions on N, chalcogens and halogens. They were ranked by their free energy in ωB97M-V, the main method, less 8 kJ/mol for each bound water, which is our estimate of its gain from outer waters. The lowest was given outer waters, as were any close second and any likely form with one or two more bound waters, which may last only among outer ones. The lowest of those was then taken, by that method and the potential's vibrations, or by DFT's own where those were in doubt. It's used in every method. The model with no outer waters uses the form from which that cluster was begun, which needn't be its own lowest. Except under its clusters, a species is described below as it is with no outer waters.", "outer_waters": "The learned potential searched about 250 arrangements of the outer waters on that form, and B3LYP-D4 relaxed the whole of the likeliest cluster in which the solute keeps its protons and ligands. Its vibrations are from one-sided differences of DFT's forces, less the potential's estimate of their anharmonic error. A solute X has the chemical potential of X(H₂O)₁₂, less that of (H₂O)₁₂ at a twelfth of the liquid's concentration. One minimum so stands for the liquid's many arrangements. Bound waters may come off as it relaxes, which leaves more than 12 outer ones, and those further ones are subtracted at water's own chemical potential. The solute's conformation isn't searched again among the waters, so it may keep an inner hydrogen bond that they would really open. A free ligand, or an ion with only water's ligands, usually has the mean of two or three independent searches. Any CCSD(T) value with outer waters is ωB97M-V's, plus what CCSD(T) changes in the reaction without them, in which each proton is for this counted as H₃O⁺ less H₂O. There is none if a species has another form among the waters.", "free_energies": "All methods share the terms for nuclear motion: a rigid rotor with B3LYP-D4's unscaled harmonic vibrations, from differences of its forces, with Grimme's free-rotor entropy for modes under about 100 cm⁻¹. Small imaginary wavenumbers, which waters' nearly free turns often give, count as real. The terms include the spin's multiplicity and the symmetry number, which for a complex and its clusters is that of its donors on the nearest ideal polyhedron, halved if it's chiral and its ligand isn't. A linear complex has the whole molecule's, if that is larger. Other forms, conformers and orbital degeneracy aren't counted. Solutes are at 1 mol/L, and water is the pure liquid.", "energies": "Final energies are single points by PySCF, in the def2-TZVPD basis with density fitting, in SMD's continuum of water at 25 °C, with SMD18's radii for Br and I and at least 2 Å for each metal. Elements past Kr have def2's scalar-relativistic core potentials, and there is no other relativity, no spin–orbit coupling and no counterpoise correction. The second continuum is C-PCM, with 1.2 times the van der Waals radii (1.32 Å for H, and at least 2.4 Å for metals) and no surface tensions. The values in a vacuum are on the same structures. There most ions with two or more negative charges don't bind their last electrons, which only the basis holds in. Open shells are unrestricted. Several fillings of the centre's open shell were tried where its levels lie close.", "water": "With outer waters, a water molecule's chemical potential is the step from (H₂O)₁₂ to (H₂O)₁₃, by the means of about 16 searches of each. Without them, it's that of one molecule in the continuum, at 55.34 mol/L.", "protons": "With outer waters, the proton's chemical potential is calculated, as the step from (H₂O)₁₂ to H⁺(H₂O)₁₂. Without them it isn't calculated: its hydration free energy is −1112.5 kJ/mol, which Tissandier and colleagues derived from measurements (as given by Kelly, Cramer and Truhlar, J. Phys. Chem. B 111, 408).", "electrons": "The electron is at the standard hydrogen electrode, with H₂ gas at 1 bar calculated in the same method.", "properties": "Charges, spins and Wiberg's bond orders are of ωB97M-V's orbitals in SMD, in intrinsic atomic orbitals that are built on the free atoms' Hartree–Fock orbitals. The frontier levels are that calculation's too, where the lowest empty one is often a diffuse state, and the dipole is about the centre of mass.", "tests": "Of 464 species that were searched again with twice the starts, 13 came out over 14 kJ/mol lower with outer waters, which is 2.5 powers of ten in a constant, and 13 as much higher. The largest fall was 25 kJ/mol. Of 925 searches of outer waters on ions that had several, 1 ended over 25 kJ/mol above their middle one, or the lower of two. Such a stray is left out, but wouldn't be noticed in a complex with a ligand, which nearly always has only one. In 189 reactions with no outer waters, ωB97M-V/def2-QZVPPD was 2.9 kJ/mol from the main method on average (4.2% of their free energies' mean size). In 189 reactions with no outer waters, ωB97M-V by Psi4 was 0.9 kJ/mol from the main method on average (1.3% of their free energies' mean size).", "runs": "The runs below include those on rival forms, whose warnings needn't apply to the forms that are used."}, "results": [{"model": "with 12 outer waters", "equation": "[CuBr(H₂O)₄]⁺ + e⁻ ⇌ [CuBr(H₂O)₃] + H₂O", "known_error": "Against 76 potentials that were measured, or follow from measured constants, ωB97M-V's values with 12 outer waters were 0.20 V off on average (34% of their mean size), with a mean error of +0.12. The other methods' average misses were: PBE0-D3(BJ) 0.19, r²SCAN-D4 0.31, CCSD(T) 0.08 (on 12). Between like-charged cases that differ only in the ion or the ligand, the 104 changes were off by 35% of their measured mean size, and 96% of the 83 of 0.2 V or more had the right sign. Within one oxidation state, the 46 changes were off by 14% of their measured mean size, and 100% of the 35 of 0.2 V or more had the right sign. The check of ωB97M-V, whose marks were 0.3 V, 50% and 85%, was passed. For the 4 with this case's charges, the mean error was +0.19. For the 12 with this ion, the mean error was −0.09, with a standard deviation of 0.09. Too few have this ligand to give an error for those.", "scatter": "Independent searches of one solute's outer waters scatter by about 6 kJ/mol, which here is a standard deviation of about 0.08 in the value.", "standard potential against the hydrogen electrode, in V": {"ωB97M-V": 0.41, "PBE0-D3(BJ)": 0.46, "r²SCAN-D4": 0.16}, "agreement": "The 3 methods agree in sign, and span 0.30, or 73% of ωB97M-V's value. They share the structures and the model of the water, whose errors aren't in that spread."}, {"model": "with no outer waters", "equation": "[CuBr(H₂O)₄]⁺ + e⁻ ⇌ [CuBr(H₂O)₃] + H₂O", "known_error": "Against 76 potentials that were measured, or follow from measured constants, ωB97M-V's values with no outer waters were 0.47 V off on average (83% of their mean size), with a mean error of +0.43. The other methods' average misses were: PBE0-D3(BJ) 0.36, r²SCAN-D4 0.27, LC-ωPBE-D3(BJ) 0.44, CCSD(T) 0.29 (on 12). Between like-charged cases that differ only in the ion or the ligand, the 104 changes were off by 29% of their measured mean size, and 99% of the 83 of 0.2 V or more had the right sign. Within one oxidation state, the 46 changes were off by 18% of their measured mean size, and 100% of the 35 of 0.2 V or more had the right sign. The check of ωB97M-V, whose marks were 0.3 V, 50% and 85%, was missed. For the 4 with this case's charges, the mean error was +0.48. For the 12 with this ion, the mean error was +0.38, with a standard deviation of 0.18. Too few have this ligand to give an error for those.", "standard potential against the hydrogen electrode, in V": {"ωB97M-V": 0.78, "PBE0-D3(BJ)": 0.56, "r²SCAN-D4": 0.33, "LC-ωPBE-D3(BJ)": 0.76}, "agreement": "The 4 methods agree in sign, and span 0.45, or 58% of ωB97M-V's value. They share the structures and the model of the water, whose errors aren't in that spread.", "in_another_continuum": {"ωB97M-V in C-PCM": 1.0}}], "free_energy's_parts_kJ_per_mol, with H₂ as the reductant": {"ωB97M-V energy in a vacuum": 909.4, "ωB97M-V SMD solvation": 186.6, "the protons' cited hydration": -1112.5, "B3LYP-D4 nuclear motion, with spin and symmetry": -58.9, "total with no outer waters": -75.4, "ωB97M-V change to the model with outer waters": 35.7, "total with 12 outer waters": -39.7}, "species": [{"species": "[CuBr(H₂O)₄]⁺", "spin": "doublet", "spins_tried": ["doublet"], "ωB97M-V_⟨S²⟩": 0.752, "coordination_number": 5, "shape": "square pyramidal", "opposite_each_other": ["Br and H₂O", "H₂O and H₂O"], "bonds_to_the_centre": [{"donor": "Br", "B3LYP-D4_lengths_Å": [2.416], "ωB97M-V_bond_orders": [0.41]}, {"donor": "H₂O", "B3LYP-D4_lengths_Å": [2.015, 2.017, 2.06, 2.258], "ωB97M-V_bond_orders": [0.18, 0.18, 0.14, 0.07]}], "ωB97M-V_charges_e": {"Cu": 1.37, "Br": -0.71, "H₂O, on average": 0.08}, "ωB97M-V_spin_on_the_centre": 0.73, "most_positive_proton": {"on": "O", "ωB97M-V_charge_e": 0.444, "B3LYP-D4_bond_length_Å": 0.974}, "ωB97M-V_levels_eV": {"highest filled": -9.785, "lowest empty": -1.459}, "ωB97M-V_dipole_D": 13.85, "ωB97M-V_SMD_solvation_energy_kJ_per_mol": -352.8, "B3LYP-D4_zero_point_energy_kJ_per_mol": 260.3, "symmetry_number": 1, "searched": {"relaxations by the learned potential": 132, "constitutions ranked by DFT": 4, "forms that DFT began to relax": 6}, "other_forms": [{"form": "[CuBr(H₂O)₅]⁺", "spin": "doublet", "shape": "octahedral", "donors": {"Br": 1, "H₂O": 5}, "free_energy_above_it_with_no_outer_waters_kJ_per_mol": {"ωB97M-V": 5.0, "PBE0-D3(BJ)": 7.8, "r²SCAN-D4": 5.2, "LC-ωPBE-D3(BJ)": 10.2}}, {"form": "[CuBr(H₂O)₃]⁺", "spin": "doublet", "shape": "square planar", "donors": {"Br": 1, "H₂O": 3}, "free_energy_above_it_with_no_outer_waters_kJ_per_mol": {"ωB97M-V": 16.3, "PBE0-D3(BJ)": 13.7, "r²SCAN-D4": 17.2, "LC-ωPBE-D3(BJ)": 11.6}}], "B3LYP-D4_harmonic_wavenumbers_cm⁻¹": "31 61 73 93 102 106 117 137 144 177 194 201 226 304 344 359 392 460 463 510 534 638 674 690 1576 1578 1581 1598 3716 3719 3738 3760 3790 3793 3810 3835", "B3LYP-D4_atoms_Å": "Cu 0.000 0.000 0.000; Br 1.516 -0.337 -1.851; O -0.666 -1.900 -0.123; O -1.627 0.372 1.207; O 0.287 1.994 -0.051; O 1.281 -0.308 1.834; H 0.351 2.397 0.833; H -0.766 -2.330 0.744; H -2.380 -0.226 1.060; H 0.786 -0.704 2.570; H 1.104 2.245 -0.516; H -0.066 -2.472 -0.633; H -1.991 1.270 1.136; H 2.035 -0.903 1.695", "forms_compared_with_outer_waters": {"about": "Each is from its own search, and as DFT left it. Their free energies are by ωB97M-V and the learned potential's vibrations, and are unsure by about 10 kJ/mol. ", "forms": [{"form": "[CuBr(H₂O)₄]⁺", "spin": "doublet", "shape": "square pyramidal", "donors": {"Br": 1, "H₂O": 4}, "free_energy_kJ_per_mol": 0}, {"form": "[CuBr(H₂O)₅]⁺", "spin": "doublet", "shape": "octahedral", "donors": {"Br": 1, "H₂O": 5}, "free_energy_kJ_per_mol": 1}]}, "its_clusters_with_outer_waters": [{"hydrogen_bonds_given_to_the_outer_waters": 8, "hydrogen_bonds_taken_from_them": 5, "ωB97M-V_charge_on_them_e": 0.41, "B3LYP-D4_bonds_to_the_centre_Å": {"Br": [2.504], "H₂O": [1.971, 1.987, 2.075, 2.264]}, "ωB97M-V_chemical_potential_less_that_with_no_outer_waters_kJ_per_mol": -21.4}], "the_first_cluster's_B3LYP-D4_atoms_Å": "Cu 0.000 0.000 0.000; Br 1.522 -0.394 -1.949; O -0.852 -1.767 -0.199; O -1.782 0.704 0.796; O 0.634 1.879 0.122; O 1.255 -0.684 1.756; H 0.540 2.242 1.055; H -1.375 -2.026 0.608; H -2.586 0.116 0.718; H 0.692 -1.044 2.485; H 1.609 1.966 -0.067; H -0.233 -2.536 -0.337; H -1.997 1.560 0.341; H 1.820 -1.424 1.436; O -3.916 -0.907 0.856; H -3.438 -1.668 1.259; H -4.223 -1.227 -0.006; O 0.681 -3.966 -0.455; H 1.539 -3.630 -0.114; H 0.779 -4.000 -1.435; O -1.178 -5.139 1.213; H -0.463 -4.816 0.615; H -0.726 -5.676 1.882; O 2.856 -2.495 0.419; H 2.938 -1.930 -0.372; H 3.761 -2.739 0.666; O -2.169 -2.701 1.969; H -1.859 -3.626 1.808; H -1.606 -2.335 2.692; O -1.430 1.129 3.474; H -2.233 1.453 3.910; H -1.666 1.008 2.521; O 2.924 1.286 2.605; H 3.556 0.993 3.278; H 2.371 0.495 2.377; O 0.597 2.821 2.607; H 1.446 2.384 2.835; H -0.096 2.294 3.064; O -0.498 -1.401 3.719; H -0.222 -1.679 4.605; H -0.878 -0.491 3.813; O 0.827 -3.534 -3.167; H 1.587 -3.866 -3.670; H 1.031 -2.592 -3.000; O 3.309 2.136 0.019; H 3.713 1.430 -0.508; H 3.370 1.827 0.954; O -1.878 3.087 -0.468; H -2.235 3.086 -1.370; H -0.915 2.964 -0.575"}, {"species": "[CuBr(H₂O)₃]", "spin": "singlet", "coordination_number": 4, "shape": "distorted tetrahedral", "bonds_to_the_centre": [{"donor": "Br", "B3LYP-D4_lengths_Å": [2.358], "ωB97M-V_bond_orders": [0.34]}, {"donor": "H₂O", "B3LYP-D4_lengths_Å": [2.218, 2.238, 2.244], "ωB97M-V_bond_orders": [0.08, 0.08, 0.08]}], "ωB97M-V_charges_e": {"Cu": 0.65, "Br": -0.8, "H₂O, on average": 0.05}, "most_positive_proton": {"on": "O", "ωB97M-V_charge_e": 0.425, "B3LYP-D4_bond_length_Å": 0.97}, "ωB97M-V_levels_eV": {"highest filled": -8.191, "lowest empty": 0.499}, "ωB97M-V_dipole_D": 12.56, "ωB97M-V_SMD_solvation_energy_kJ_per_mol": -135.4, "B3LYP-D4_zero_point_energy_kJ_per_mol": 185.7, "symmetry_number": 3, "searched": {"relaxations by the learned potential": 132, "constitutions ranked by DFT": 4, "forms that DFT began to relax": 6}, "other_forms": [{"form": "[CuBr(H₂O)₂]", "spin": "singlet", "shape": "T-shaped", "donors": {"Br": 1, "H₂O": 2}, "free_energy_above_it_with_no_outer_waters_kJ_per_mol": {"ωB97M-V": -11.1, "PBE0-D3(BJ)": -12.5, "r²SCAN-D4": -10.0, "LC-ωPBE-D3(BJ)": -14.0}}, {"form": "[CuBr(H₂O)]", "spin": "singlet", "shape": "linear", "donors": {"Br": 1, "H₂O": 1}, "free_energy_above_it_with_no_outer_waters_kJ_per_mol": {"ωB97M-V": -15.2, "PBE0-D3(BJ)": -18.1, "r²SCAN-D4": -11.6, "LC-ωPBE-D3(BJ)": -20.7}}], "B3LYP-D4_harmonic_wavenumbers_cm⁻¹": "53i 27 29 46 69 72 83 94 179 186 200 260 325 332 336 400 406 426 1575 1576 1576 3762 3762 3763 3838 3838 3838", "B3LYP-D4_atoms_Å": "Cu 0.000 0.000 0.000; Br 1.885 -1.413 0.098; O -0.313 1.790 1.316; O -2.091 -0.681 0.419; O -0.718 1.121 -1.775; H -2.465 -0.172 1.156; H -0.044 1.713 -2.146; H -0.220 2.614 0.813; H -1.462 1.705 -1.557; H -2.121 -1.602 0.719; H 0.368 1.847 2.005", "forms_compared_with_outer_waters": {"about": "Each is from its own search, and as DFT left it. Their free energies are by ωB97M-V and the learned potential's vibrations, and are unsure by about 10 kJ/mol. ", "forms": [{"form": "[CuBr(H₂O)₃]", "spin": "singlet", "shape": "tetrahedral", "donors": {"Br": 1, "H₂O": 3}, "free_energy_kJ_per_mol": 0}, {"form": "[CuBr(H₂O)₂]", "spin": "singlet", "shape": "T-shaped", "donors": {"Br": 1, "H₂O": 2}, "free_energy_kJ_per_mol": 2}]}, "its_clusters_with_outer_waters": [{"hydrogen_bonds_given_to_the_outer_waters": 6, "hydrogen_bonds_taken_from_them": 6, "ωB97M-V_charge_on_them_e": 0.07, "B3LYP-D4_bonds_to_the_centre_Å": {"Br": [2.402], "H₂O": [2.112, 2.265, 2.292]}, "ωB97M-V_chemical_potential_less_that_with_no_outer_waters_kJ_per_mol": -1.7}], "the_first_cluster's_B3LYP-D4_atoms_Å": "Cu 0.000 0.000 0.000; Br 1.601 -1.558 0.882; O 0.319 2.127 0.793; O -2.110 -0.062 -0.053; O 0.384 0.804 -2.082; H -2.489 0.381 0.747; H 1.051 1.506 -1.903; H -0.510 2.648 0.642; H -0.465 1.262 -2.273; H -2.462 -0.992 -0.063; H 0.991 2.478 0.168; O 1.158 1.079 3.115; H 1.299 0.166 2.801; H 0.849 1.550 2.296; O -2.206 1.796 -2.019; H -2.354 1.034 -1.406; H -2.900 1.741 -2.693; O 3.809 1.910 2.863; H 3.832 2.878 2.902; H 2.871 1.670 3.052; O -2.945 -2.617 -0.169; H -2.083 -3.102 -0.277; H -3.318 -2.942 0.664; O -0.267 -3.443 -3.280; H -1.133 -3.223 -3.656; H 0.286 -2.631 -3.419; O -0.539 -3.803 -0.578; H 0.106 -3.195 -0.168; H -0.418 -3.680 -1.553; O 1.336 -1.263 -3.562; H 1.439 -0.969 -4.479; H 0.973 -0.479 -3.077; O 3.909 0.917 0.277; H 3.328 0.136 0.368; H 3.932 1.300 1.188; O 2.265 2.550 -1.112; H 2.713 3.333 -1.462; H 2.958 2.002 -0.653; O -2.081 3.357 0.352; H -2.534 2.742 0.972; H -2.233 2.965 -0.534; O -1.383 1.025 4.215; H -1.444 1.746 4.860; H -0.448 1.047 3.894; O -3.013 1.373 2.073; H -3.928 1.269 2.373; H -2.443 1.262 2.881"}], "run_times": ["a search by a learned potential (OrbMol-v2, with a cheap continuum), with single points and forces by B3LYP-D4 in C-PCM water in PySCF, 2 runs (11 to 17 atoms): 99 to 208 s each on 8 vCPUs (AMD EPYC).", "relaxation of the likeliest forms by B3LYP-D4 in C-PCM water, in PySCF (17 atoms): 540 s on 8 vCPUs (AMD EPYC).", "a search by a learned potential (OrbMol-v2, with a cheap continuum), with single points by B3LYP-D4 in C-PCM water in PySCF (3 atoms): 18 s on 8 vCPUs (AMD EPYC).", "relaxation of the likeliest forms by B3LYP-D4 in C-PCM water, in PySCF, 2 runs (3 to 11 atoms): 17 to 305 s each on 4 vCPUs (AMD EPYC).", "vibrations by B3LYP-D4 in C-PCM water, in PySCF, 5 runs (2 to 11 atoms): 5 to 298 s each on 4 vCPUs (AMD EPYC).", "def2-TZVPD single points in PySCF, in four functionals in SMD water, and in ωB97M-V also in C-PCM and a vacuum, 10 runs (2 to 17 atoms): 5 to 538 s each on 4 vCPUs (AMD EPYC, Intel Xeon).", "vibrations by B3LYP-D4 in C-PCM water, in PySCF, 3 runs (11 to 17 atoms): 100 to 382 s each on 16 vCPUs (AMD EPYC, Intel Xeon).", "a search of outer waters by a learned potential (OrbMol-v2, with a cheap continuum), 4 runs (44 to 53 atoms): 343 to 982 s each on 32 vCPUs (AMD EPYC, Intel Xeon).", "relaxation with outer waters by B3LYP-D4 in C-PCM water, in PySCF, 4 runs (44 to 53 atoms): 483 to 1,429 s each on 16 vCPUs (AMD EPYC, Intel Xeon).", "def2-TZVPD single points in PySCF, in three functionals in SMD water, 4 runs (44 to 53 atoms): 657 to 1,784 s each on 16 vCPUs (AMD EPYC).", "vibrations with outer waters by B3LYP-D4 in C-PCM water, in PySCF, 5 runs (47 to 50 atoms): 1,312 to 1,488 s each on 32 vCPUs (AMD EPYC, Intel Xeon).", "relaxation by B3LYP-D4 in C-PCM water, in PySCF (2 atoms): 17 s on 4 vCPUs (AMD EPYC)."]}